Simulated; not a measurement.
{"formula": "LaRhSn", "space_group": "P-62m", "property": "Bader charges", "method": {"name": "r²SCAN, with Bader's analysis of the density", "program": "our DFT code", "known_error": "In our tests on over 100 crystals, our DFT code's and VASP's mean charges of an element differed by 0.01 e in the median, and by about 0.3 e at most, in perchlorates, where our DFT code's match a calculation with all the electrons."}, "notes": ["Sites are numbered by element in the order of the structure's list, and are given only where an element's atoms differ by 0.05 e or more.", "A Bader charge is not an oxidation state: in a salt it's usually smaller, and in an alloy it also counts how the atoms share the space.", "Our own script averages the atoms' charges, and gives any maximum of the density on a bond between two like atoms of a non-metal or metalloid to those atoms.", "Electrons between the atoms, as in an electride, count as an atom's unless the density has a maximum there.", "The values leave out spin–orbit coupling."], "values": {"mean_charges_e": {"La": 1.41, "Rh": -1.21, "Sn": -0.2}, "charges_of_unlike_sites_e": {"Rh1": -1.08, "Rh2": -1.28}, "mean_basin_volumes_Å3": {"La": 21.6, "Rh": 23.6, "Sn": 23.9}}, "structure": {"cell": {"a": 7.515, "c": 4.238}, "sites": [["La", "3f", 0.4172, 0, 0], ["Rh", "1a", 0, 0, 0], ["Rh", "2d", "1/3", "2/3", 0.5], ["Sn", "3g", 0.7558, 0, 0.5]], "relaxed_in": "r²SCAN", "starting_structure": "a calculated one from the Materials Project"}, "ground_state": {"method": "r²SCAN", "program": "our DFT code", "energy_above_hull_meV_per_atom": 0, "magnetic_order": "none"}, "run_times": {"this_property": ["Our DFT code, r²SCAN single point with Bader charges (9 atoms, 588 k-points): 20 s on 4 vCPUs (AMD EPYC)."]}}